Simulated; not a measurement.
{"formula": "Ba3Zn2Sb4", "space_group": "C2/m", "property": "orbital make-up of the electronic states", "method": {"name": "r²SCAN+rVV10, with Löwdin's projections of the states", "program": "our DFT code", "known_error": "In our tests on 61 crystals, our DFT code and VASP agreed within 0.05 eV on a centre and 1 point on a share nine times in ten, but another choice of orbitals often changes a share by 10 to 60% of itself, and typically moves a centre by 0.1 eV, or by 0.3 for an early metal's d and 0.7 for a metal's p."}, "notes": ["Our DFT code projects the states on free atoms' orbitals, made orthogonal by Löwdin's method, and our own script averages over energy, so counts and shares are approximate.", "A shell's centre is the mean energy of the middle 80% of its filled states, over all its element's atoms, and its marks are the means around their 10% and 90% points. Its count includes its share of the bonds, so a formally empty shell has one too.", "In our tests against measurement (in arXiv:1505.05245 and arXiv:2007.11150), r²SCAN put the d states of Zn and Cd 1.6 to 3.2 eV too high.", "Energies are from the Fermi level, and states are counted down to −17 eV. A shell may have gaps between its marks, so its centre is a mean and needn't be a level. Weight in a distant band can pull a mark far out, and the centre too.", "Densities of states are of both spins, and are converged to about 5%, except beside narrow peaks and in dips. Those at the Fermi level are averaged over about 0.1 eV, so beside a steep edge they take in its tail.", "The rest of the states lies in shells that aren't named, such as most elements' outer s, or in no orbital, as between the atoms. Most metals' empty p shells aren't projected on, so their neighbours' counts and shares take in part of that weight.", "The empty d shell of Ba is projected on for the shares, and not for the counts.", "The d shell of Ba is wide enough to take in part of the neighbours' states, so its weight at the Fermi level can be too high.", "These states are calculated without spin–orbit coupling, which would split Ba 5p and Sb 5p."], "caution": "The crystal's structure or ground state is in some doubt; see the notes after the results.", "structure": {"cell": {"a": 17.785, "b": 4.752, "c": 7.654, "beta": 113.07}, "sites": [["Ba", "2a", 0, 0, 0], ["Ba", "4i", 0.1446, 0, 0.5957], ["Zn", "4i", 0.3314, 0, 0.0394], ["Sb", "4i", 0.2062, 0, 0.1688], ["Sb", "4i", 0.4914, 0, 0.3095]], "relaxed_in": "r²SCAN+rVV10", "starting_structure": "a calculated one, made by putting other elements into a structure from the Materials Project or the Crystallography Open Database and relaxing it with the learned potential PET-OMat"}, "values": {"filled_shells": {"Ba 5p": {"electrons_per_atom": 6.0, "centre_eV": -13.77, "lower_mark_eV": -14.0, "upper_mark_eV": -13.3}, "Zn 3d": {"electrons_per_atom": 10.0, "centre_eV": -7.34, "lower_mark_eV": -7.5, "upper_mark_eV": -7.1}, "Sb 5s": {"electrons_per_atom": 1.8, "centre_eV": -9.03, "lower_mark_eV": -10.5, "upper_mark_eV": -5.9}, "Sb 5p": {"electrons_per_atom": 4.5, "centre_eV": -2.1, "lower_mark_eV": -4.9, "upper_mark_eV": -0.7}}, "states_at_the_fermi_level_per_eV_per_atom": 0.1, "mean_states_per_eV_per_atom_in_ranges_from_the_fermi_level": {"−1.5 to 0 eV": 0.51, "−0.3 to 0 eV": 0.14, "0 to 0.3 eV": 0.092, "0 to 1.5 eV": 0.24}, "shares_at_the_fermi_level_percent": {"Sb 5p": 59, "Ba 5d": 31, "Sb 5s": 4, "Zn 3d": 1, "the rest": 6}, "states_at_the_fermi_level_per_eV_per_atom_of_its_element": {"Ba 5d": 0.092, "Zn 3d": 0.002, "Sb 5s": 0.008, "Sb 5p": 0.13}}, "ground_state": {"method": "r²SCAN+rVV10", "program": "our DFT code", "energy_above_hull_meV_per_atom": 10, "magnetic_order": "none"}, "notes_on_the_results": {"notes": ["Within 1.5 eV of the Fermi level the density of states, per eV and atom and averaged over about 0.1 eV, is highest (0.99) at −0.95 eV. It stays above half of that from −2.48 to −0.63 eV, which reaches beyond those 1.5 eV. Within 1.5 eV of the Fermi level it is lowest (0.077) at +0.35 eV.", "The remaining notes are on the crystal's structure and ground state.", "The ground state's bands, in r²SCAN+rVV10, touch or overlap only slightly, and that functional can close a real gap."]}, "run_times": {"this_property": ["Our DFT code, r²SCAN+rVV10 single point with density of states, 2 runs (9 atoms, 320 k-points, 2,250-point k-mesh for the density of states): 84 to 89 s each on 16 vCPUs (AMD EPYC).", "Of these, the runs added for the analysis of the shells (methods run: r²SCAN+rVV10) used 22 vCPU-minutes.", "Of these, the runs added for the analysis of the Fermi level (methods run: r²SCAN+rVV10) used 24 vCPU-minutes.", "A calculation may also rest on runs that weren't added for it."]}}